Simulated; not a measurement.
{"film": "amorphous In–Zn oxide (In:Zn = 1:2)", "defect": "one added O", "series": "Added O atoms in amorphous In–Zn oxide (In:Zn = 1:2), from site to site", "method": "Plane-wave PAW DFT in our DFT code, at the one k-point (¼, ¼, ¼) and at the film's own fixed lattice. r²SCAN found the structures, with the middle of a smooth cutoff at 330 eV in the searches and then at 540 eV. HSE06, DD-PBE0 and HISS are single points at those structures, at 510 eV. DD-PBE0 has 1/ε∞ = 0.249 of exact exchange, by the film's calculated ε∞, and HISS is a double range-separated hybrid. An even number of electrons was relaxed without spin, and then tested for a lower magnetic state in r²SCAN, but in the hybrids only at a peroxide's saddles with a narrow gap. \"HSE06, relaxed\" is no single point, but has each structure converged again in HSE06. At each charge DFT relaxed starting structures about the site. Where a first round of those gave a form of the wanted sort, with an even number of electrons, a learned potential proposed more. The lowest form of that sort was taken, which needn't be the lowest in the cell. Where hops were searched, it then settled, step by step, into any lower minimum that it reaches with its charge kept, either over less than 0.2 eV or, if that minimum is no hop away, by a way no higher than its lowest hop. The film wasn't annealed about it. At −2 the added O is an oxide ion like the rest, and is taken to be the one that is left over when all O are matched to the perfect film's sites by the least movement. At 0 two O are bonded, as a peroxide. The first starts lay within about 3.5 Å of the chosen O, and were followed wherever they relaxed to. The charge −1, which has one hole within 4.2 Å of the added O, was searched from their forms. A single hole counts as trapped if two atoms have at least 0.45 of its spin in r²SCAN, by Hirshfeld's moments. r²SCAN tends to spread a hole, and to distort the film too little about it. It may find none where a hybrid would, and the hybrids' single points may bind one too weakly. That, or a missed form, would make the correlation energy U too low. So a hole was also relaxed in HSE06 directly, with the metals pushed back from one O near the defect, and the spin set there. It began from r²SCAN's lowest minimum, or from the form with no hole, and r²SCAN's starts may include its result. In \"HSE06, relaxed\", levels and comparisons between sites take the lower of the two forms, unless that hole went over 4.2 Å away. Where it's over 0.1 eV the lower, those comparisons leave out the other methods' values that involve this charge, as a film's means always do. They leave out those values in every method where HSE06's hole didn't stay at the defect, and r²SCAN's lies over 0.2 eV above one that spread or went elsewhere. A formation energy has the Fermi level at the same method's conduction edge, counts O from ½O₂ at rest, and has Kumagai and Oba's correction for a charge's images. A level (q/q′) is the Fermi level at which those charges' lowest forms tie. Unless they say otherwise, levels are counted from the same method's conduction edge in the perfect cell, with its atoms at rest, so a positive one is in the band. The valence edge is that cell's highest filled level, and a level under it means that the holes would rather be in the band. Two charges' forms may lie at different places, and what is calculated from both then includes the energy of that move. The edges are from a 2×2×2 mesh through Γ. Electrons that spread over more than a quarter of the atoms are the band's, and give no value. Atoms' charges and spins, lengths and harmonic wavenumbers are r²SCAN's, the last with all but the defect's own atoms held. A free energy adds the ideal gases, those atoms' modes and an O₂'s spin states, less the chosen O's three modes for each O of the film that those atoms include or replace, and no other change in the film's vibrations or edges. To see whether the glass itself had relaxed, each of r²SCAN's forms was undone and relaxed, which can miss a gain. A form one hop away wasn't, and may include one. It's the end of a hop that was recorded, and others may end lower. In, Ga and Zn count as bonded to O, F or N within 2.65, 2.35 and 2.5 Å, and to Cl within 0.35 more. Two anions are bonded within 2.1 Å, or 2.3 with Cl. A metal's count of O leaves out an added O₂. Its bond to O is broken or made if it passes that length by 0.15 Å on both sides. Coordinates are in Å from the middle of the defect's anions, or from the O that has most of a lone hole, as are a form's distances to the chosen site and to other forms. The film's change leaves out any atom that is added or taken out, with its bonds.", "film's_making": "The film is modelled by 7 cubic, periodic and stoichiometric cells of 156 atoms, with no surface and no hydrogen of their own. A learned potential cooled each from a melt, at 10 K/ps from 1,900 to 700 K, at no pressure. 1 more of this film's cells was dropped for beginning to crystallise. r²SCAN relaxed the cells to zero pressure, though a cube keeps a shear stress of about 1 GPa, and aged them: it put a vacancy (neutral, and +2) or a proton at each O, or a hydride beside each metal atom, relaxed, undid that and relaxed again, and kept any form that was over 0.04 eV lower with no O–O or metal–metal bond. A wider search can still find lower ones. A sputtered or ALD film isn't made so, and its structure may differ.", "known_errors": "At 30 sites of ten such defects in three compositions, r²SCAN's search was repeated with up to twice the starts and other random shakes. Of their 55 forms, 51 kept their energy within 0.05 eV. The other four differed by 0.3 to 0.5 eV (20 to 35% of r²SCAN's mean gap), two each way, so a search can miss a lower form. In cells four times as large, relaxed again in r²SCAN at the lower cutoff and with no new search, 55 formation energies moved by 0.13 eV, and 39 levels by 0.12 (root mean squares; both about 9% of that gap). Those of charged added O, of two holes and of two trapped electrons moved by up to 0.5. At the same structures, 16 r²SCAN levels differed in VASP by 0.04 eV, and 47 formation energies by 0.08 (root mean squares; 3 and 6% of that gap). From each method's conduction edge, 27 two-electron levels of added O, and of N, F or Cl in an O's place, lay on average 0.60 eV higher in r²SCAN than in the RPA with G₀W₀'s edge, and 0.42 higher in HSE06 (20 and 14% of G₀W₀'s gap). DD-PBE0's and HISS's differed from the RPA's by 2 and 4% of it (root mean squares).", "lab_check": "No energy or level of this defect in an amorphous film was compared with a measurement, so those and their trends with composition are unchecked. We found no sound measured energy of a peroxide of In, Ga or Zn. In crystals, the enthalpies of making Li₂O₂, SrO₂ and BaO₂ from their metals' oxides and O₂ were compared with measured ones, at 298 K and with r²SCAN's harmonic modes. HSE06's were too high by 0.29 eV for each added O (a root mean square; 49% of their size), which misses our bar of 0.2 eV, DD-PBE0's by 49%, HISS's by 41% and r²SCAN's by 27%. HSE06's changes between metals were off by 17% of the measured changes, within our bar of 50%. HSE06's gap of amorphous InGaZnO₄ is 21% under measured ones, and DD-PBE0's and HISS's are 8 to 9% over.", "cell": {"atoms": "In24 Zn48 O84", "side_Å": 12.61, "film's_density_g/cm³": 6.17}, "site": "cell 6, site 130, an O that was chosen at random, apart from its cell's others", "cell's_gap_eV": {"r²SCAN": 1.11, "HSE06": 2.24, "DD-PBE0": 2.92, "HISS": 3.13, "HSE06, relaxed": 2.27}, "calculated_static_permittivity_in_the_correction": 14.1, "charges": [{"charge": "0", "starting_structures": "42", "it_is": "a peroxide ion", "bonds": ["O–O at 1.485 Å"], "its_anions": [{"atom": "O", "its_metals_(and_how_many_O_each_has)": "Zn at 1.94 Å (4 O), In at 2.29 Å (6 O), In at 2.55 Å (6 O)", "Bader_charge_e": -0.72}, {"atom": "O", "its_metals_(and_how_many_O_each_has)": "Zn at 1.99 Å (4 O), In at 2.18 Å (5 O)", "Bader_charge_e": -0.68}], "from_the_chosen_site_Å": 2.84, "film's_change": {"furthest_move": "Zn by 2.02 Å", "move_over_0.5_Å": "1 Zn, 4 O and 3 In", "bonds_broken": "3 In–O and 3 Zn–O", "bonds_made": "3 In–O and 2 Zn–O"}, "atoms_within_3.5_Å_xyz": "O -0.61 0.28 0.33; O 0.61 -0.28 -0.33; Zn 0.16 1.91 1.03; Zn 2.14 -0.47 0.93; In 0.17 -1.74 -1.88; In -2.39 0.11 -1.10; O -1.78 -2.00 -1.07; O 1.89 1.35 1.73; O -1.15 0.99 -2.50; O 0.43 -3.00 0.63; In -2.06 0.38 2.43; O -1.87 2.31 1.57; O 1.54 -0.52 -2.95; O -1.64 -1.63 2.50; O 1.78 -1.22 2.75", "its_own_atoms'_wavenumbers_cm⁻¹": [858, 524, 453, 283, 273, 198], "highest_filled_Kohn–Sham_level,_where_it's_over_the_valence_edge_and_lies_at_the_defect,_from_the_conduction_edge_eV": {"HSE06, relaxed": -2.01}, "formation_energy_eV": {"r²SCAN": 0.73, "HSE06": 0.97, "DD-PBE0": 0.97, "HISS": 1.04, "HSE06, relaxed": 0.95}, "to_add_for_a_free_energy_eV": {"against": "0.2 bar of O₂", "100 °C": 0.36}}, {"charge": "−1", "starting_structures": "9, of which 9 spread the hole over many atoms", "no_form_in_r²SCAN": "r²SCAN found none here.", "the_hole_as_it_relaxed_in_HSE06_directly,_with_that_method's_lengths_and_spins": {"its_anions": [{"atom": "O", "its_metals_(and_how_many_O_each_has)": "Zn at 2.03 Å (4 O), In at 2.21 Å (5 O), In at 2.32 Å (6 O)", "spin": 0.7}], "atoms_with_at_least_0.1_of_the_hole's_spin": [{"atom": "O", "its_metals_(and_how_many_O_each_has)": "Zn at 2.03 Å (4 O), In at 2.21 Å (5 O), In at 2.32 Å (6 O)", "spin": 0.7, "is_the_defect's_own_atom": true}, {"atom": "O", "its_metals_(and_how_many_O_each_has)": "Zn at 2.03 Å (4 O), In at 2.09 Å (5 O), In at 2.16 Å (6 O), In at 2.53 Å (6 O)", "spin": 0.24, "from_the_first_Å": 2.39, "is_the_defect's_own_atom": false}], "from_the_chosen_site_Å": 5.66, "from_the_other_charges'_forms_Å": {"0": 4.3, "−2": 0.2}, "film's_change": {"furthest_move": "Zn by 0.86 Å", "move_over_0.5_Å": "3 Zn and 3 O", "bonds_broken": "1 In–O and 3 Zn–O", "bonds_made": "3 Zn–O"}, "formation_energy_eV": {"HSE06, relaxed": 0.05}}}, {"charge": "−2", "starting_structures": "57", "it_is": "an oxide ion", "its_anions": [{"atom": "O", "its_metals_(and_how_many_O_each_has)": "Zn at 1.93 Å (4 O), In at 2.12 Å (5 O), In at 2.21 Å (6 O)", "Bader_charge_e": -1.28}], "from_the_chosen_site_Å": 5.73, "film's_change": {"furthest_move": "Zn by 0.89 Å", "move_over_0.5_Å": "3 Zn, 4 O and 1 In", "bonds_broken": "1 In–O and 3 Zn–O", "bonds_made": "1 In–O and 3 Zn–O"}, "atoms_within_3.5_Å_xyz": "O 0.00 0.00 0.00; Zn 1.25 -0.11 1.46; In -1.41 1.58 -0.09; In 0.63 0.37 -2.09; O 0.10 2.36 -1.38; O -1.00 -0.92 -2.63; O 0.04 0.01 3.03; O 2.72 0.41 -1.39; O 2.37 -1.85 1.16; O -2.63 1.40 1.57; O 2.48 1.48 1.84; O -2.95 0.87 -1.52; In -1.54 -1.32 2.84", "its_own_atoms'_wavenumbers_cm⁻¹": [542, 387, 291], "formation_energy_eV": {"r²SCAN": -1.18, "HSE06": -1.31, "DD-PBE0": -1.92, "HISS": -2.23, "HSE06, relaxed": -1.36}, "of_which_the_images'_correction_in_r²SCAN_eV": 0.31, "to_add_for_a_free_energy_eV": {"against": "0.2 bar of O₂"}}], "between_the_charges'_forms_in_r²SCAN_Å": {"0 and −2": 4.3}, "levels_from_the_conduction_edge_eV": {"(0/−2)": {"r²SCAN": -0.96, "HSE06": -1.14, "DD-PBE0": -1.45, "HISS": -1.63, "HSE06, relaxed": -1.15}, "(0/−1)": {"HSE06, relaxed": -0.9}, "(−1/−2)": {"HSE06, relaxed": -1.41}}, "those_levels_over_the_valence_edge_eV": {"(0/−2)": {"r²SCAN": 0.15, "HSE06": 1.1, "DD-PBE0": 1.47, "HISS": 1.49, "HSE06, relaxed": 1.11}, "(0/−1)": {"HSE06, relaxed": 1.36}, "(−1/−2)": {"HSE06, relaxed": 0.86}}, "correlation_energy_U,_the_second_electron's_level_less_the_first's_eV": {"HSE06, relaxed": -0.5}, "stablest_of_these_charges_at_the_conduction_edge,_before_any_hop": {"r²SCAN": "−2", "HSE06": "−2", "DD-PBE0": "−2", "HISS": "−2", "HSE06, relaxed": "−2"}, "those_methods_agree_on_it": true, "note_on_the_runs": "A run of rough relaxations has up to four, with the time of all and the steps of the longest.", "run_times": ["rough r²SCAN relaxations of a search, in our DFT code, 42 runs (156 to 157 atoms): 70 to 2,088 s each on 4 vCPUs (AMD EPYC, Intel Xeon).", "relaxations with a learned potential, and not DFT, 2 runs (157 atoms): 6 s each on one shared H100.", "r²SCAN relaxation and single point, in our DFT code, 4 runs (156 to 157 atoms): 163 to 213 s each on 8 vCPUs (AMD EPYC, Intel Xeon).", "single points in HSE06, DD-PBE0, HISS, with the search for lower states, in our DFT code, 2 runs (157 atoms): 36 to 48 s each on one H100.", "HSE06 relaxation and single point, in our DFT code, 3 runs (157 atoms): 21 to 44 s each on one H100.", "r²SCAN force constants by finite differences, in our DFT code, 3 runs (156 to 157 atoms): 175 to 396 s each on 8 vCPUs (AMD EPYC, Intel Xeon).", "the molecule O₂ in each method, in our DFT code (2 atoms): 65 s on one H200.", "r²SCAN relaxation and single point, in our DFT code (156 atoms): 10 s on one H200.", "single points in HSE06, DD-PBE0, HISS, with the search for lower states, in our DFT code (156 atoms): 33 s on one H200.", "HSE06 relaxation and single point, in our DFT code (156 atoms): 28 s on one H200.", "single points in r²SCAN, HSE06, DD-PBE0, HISS, with the search for lower states, in our DFT code (156 atoms): 98 s on one H200.", "single points in HSE06, with the search for lower states, in our DFT code (156 atoms): 31 s on one H200."]}